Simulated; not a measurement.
{"title": "Selective deposition: HfCp(NMe₂)₃ [(cyclopentadienyl)tris(dimethylamido)hafnium] on a layer of the inhibitor Si(nPr)(OMe)₃ [trimethoxy(propyl)silane] on bare Ru(0001)", "layer": {"each_molecule_binds_by": "Si(nPr)(OMe)₃ → SiC₆H₁₅O₃* + ½ H₂", "molecules_in_the_full_cell": 3, "molecules_per_nm2": 1.9, "note": "The layer is taken as given here, whether or not it would form and last at a process's temperature."}, "notation": "A star marks what is bound to the surface, and an inhibitor's group is written as its formula in square brackets.", "series": [{"series": "Selective deposition: HfCp(NMe₂)₃ [(cyclopentadienyl)tris(dimethylamido)hafnium] on a layer of Si(nPr)(OMe)₃ [trimethoxy(propyl)silane] on each surface", "what_changes": "the surface"}, {"series": "Selective deposition: each precursor on a layer of Si(nPr)(OMe)₃ [trimethoxy(propyl)silane] on bare Ru(0001)", "what_changes": "the precursor"}, {"series": "Selective deposition: HfCp(NMe₂)₃ [(cyclopentadienyl)tris(dimethylamido)hafnium] on a layer of each inhibitor on bare Ru(0001)", "what_changes": "the inhibitor"}], "method": {"slab": "The slab was cut from the bulk crystal, with 4 atomic layers. The lowest 2 are held at the bulk's places. Its pattern was then repeated in a wider cell. Learned potentials proposed the layer's packing. For this record DFT relaxed all but the 50 held atoms of the slab's 175 (Ru₁₀₀Si₃C₁₈H₄₅O₉), in a periodic cell of 13.49 by 13.49 Å at 120° (1.57 nm²) that is 30 Å high. Those atoms and that height are the full layer's.", "dft": "Plane-wave PAW DFT, with a cutoff of 540 eV (around which the plane waves fade out), a 2×2 mesh of k-points shifted from Γ by 0.5 and 0.5 of a step, Gaussian smearing of 0.2 eV and a dipole correction. Each gas is one molecule in a box, at the same cutoff. Structures were converged on r²SCAN+rVV10's own forces, to 0.05 eV/Å, or at worst 0.1, unless a doubt says otherwise, by our optimiser, in which a learned potential only chooses the next point. Each energy is then a single point with a search for lower electronic states, magnetic ones included. The values in optB88-vdW and rev-vdW-DF2 are such single points on r²SCAN+rVV10's structures, and not those methods' own minima or saddles.", "search": "The structures were proposed by the potential PET-MAD (PET-MAD-S 1.6, learned from r²SCAN without spin), with D3(BJ) added. For binding, the whole precursor was dropped on the layer from up to 28 starts, and the lowest were briefly annealed with the layer. A reaction's own start counts as bound too, unless the potential's way in to it has a hump that would hinder it. A lower start behind such a hump is noted, or listed as a reaction if it binds by over 1.8 eV. Each search's energies count from the lowest, in DFT, of a few forms of the layer alone, among them any lower one that it had itself made. These reactions were searched, unless a note says otherwise: the sort that is fastest on the clean face and up to two others, at the roomiest places that the layer leaves, and the likeliest of a few sorts of attack on the inhibitor. For each, the precursor was lowered into the layer from up to 28 starts, held with its bonds half made, and annealed. The lowest structures were climbed to saddles, or scanned along those bonds. Where the top was low, the precursor was also drawn back out by stages, to look for a higher point on its way in. DFT then converged the best path's top and its products, but didn't follow the path between them. A saddle has a negative curvature in DFT along the reacting bonds, and may have soft unstable motions besides. Where none was reached, the top is a structure that springs held, without the springs' energy, which can lie above or below the true saddle. Where the way in has a top too, the values are for the one whose free energy at 500 K is estimated to be higher, and each rate takes whichever is higher by its own method and temperature. A second learned potential also annealed some of the best structures, and its structure is used where DFT found that clearly lower. A lower pose or path, or another reaction altogether, may exist.", "states": "All of these are r²SCAN+rVV10's, unless a key names another method. An atom's number is its place in the cell, and a bonded neighbour is any atom within about 1.3 times the sum of the covalent radii, which at a saddle can be a mere contact. Energies count from the surface before the step, with any arriving gas far away. Atoms' moments are Hirshfeld's. The dipole is the whole cell's, and is positive where its positive end is on top. The room above a site is the mean distance to the inhibitors' nearest heavy atom from points 1.5, 3 and 4.5 Å above it, each counted up to 6 Å. Positions are those of the precursor and the atoms that hold it, with the vacuum along +z.", "rates": "Rates are by transition-state theory, from each named method's energies on r²SCAN+rVV10's structures, with a value for each temperature. The spread is the range of the methods' logarithms. rev-vdW-DF2 and optB88-vdW are close kin, so their agreement shows little. Gases are ideal, with their translation, rigid rotation, symmetry number and spin. Estimated vibrations come from a rule of ours, which turns a gas's rigid motions into soft vibrations and is fitted to calculated ones, so their prefactors are only typical ones. On 919 calculated states, most of them outside that fit, it misses the free energy's thermal part by 12% on average (about 13-fold in a rate at 280 °C), and by far more with bulky ligands, so it's shifted to match a like calculated state where there is one. For a bulky precursor that is bonded or reacting on an insulator's layer, that shift instead comes from fits of ours to how tightly its structure is held, made on about 4,000 calculated states. With each face left out in turn, they miss those states' thermal part by 5% on average (about threefold in a rate at 250 °C). They're less sure in the most crowded states, and at a top that is no saddle. On a conductor's layer the same fits are used, and are less sure, since they were made on insulators. They're corrected there by half of their mean miss on the clean face, for that precursor or else for others. Every site is taken to cover 0.2 nm², to match the calculated one, to ignore its neighbours and to trap each molecule that strikes it while it's empty. Desorption follows from that by detailed balance. “At once” marks a constant over kT/h, about 10¹³ s⁻¹, where this theory fails and no spread is given. A reaction's rate is how fast an unreacted site is converted for good, if that were its only reaction. A product can fall back until its by-product leaves, or until a further step uses it up, which is assumed to take a second. Only the time that a site spends unreacted is counted, so a rate can exceed that step's. An H atom that splits off an arriving molecule on a metal is assumed not to return. The rate includes the wait for a molecule, so it can't exceed the collisions, and methods that all reach that limit may still differ on the barrier. Tunnelling, other conformers and a weakly bound molecule's free gliding are left out, so the spread isn't the whole error. These are single steps on an ideal face, and not rates of growth."}, "known_errors": ["This method's transition states missed our check against measurements: r²SCAN+rVV10 put 18 of 19, mostly of small molecules on silicon and metals, lower against the gas than experiments do, and was off by 0.38 eV on average (76% of their mean size, or 3.7 decades in a rate at 250 °C), and rev-vdW-DF2 by 0.30 eV (59%). A second check judged r²SCAN+rVV10's mean errors by pass marks that we fixed beforehand. Its measurements are mostly of small molecules, and its desorptions mostly of weakly bound ones, near 200 K. The 55 free-energy barriers to desorption from metals were 22% off, mostly too high, which passes, but is no better than guessing one value for all (rev-vdW-DF2 was 30% off, mostly too low, and misses). Without Au and Ag r²SCAN+rVV10's error is 32%, which would miss. The 31 on bare oxides and graphite were 18% off, which passes (rev-vdW-DF2 was 29% off, and misses). The 20 prefactors of desorption were 1.5 decades off, mostly too high, which only just passes, but is no better than guessing one value for all. The 16 free-energy barriers to a first reaction on metals were 26% off, mostly too low, which misses (rev-vdW-DF2 was 26% off, mostly too low, and misses). The 14 free-energy barriers to a layer's decomposition on metals were 51% off, mostly too high, which misses, and is no better than guessing one value for all (rev-vdW-DF2 was 50% off, and misses). The worst was four times too high, in a perfect layer that left its fragments no free site, and 3 more layers gave no value. The 10 chances that a precursor reacts at a collision were 4.2 decades off, too high in 8, which misses, and is no better than guessing one value for all (rev-vdW-DF2 was 4.0 decades off, too high in 8, and misses). About half of those references are our estimates from the dose that saturates a face, whereas the calculation is for its best site. The 12 chances that H₂ or CH₄ reacts at a collision with a metal were 1.6 decades off, too high in 12, which passes (rev-vdW-DF2 was 1.0 decades off, too high in 10, and passes). The 43 full layers' densities were 27% off, which misses. On metals the outcome was right for 42 of 43 molecules that react on heating, and 18 of 27 that leave whole, which misses. Another 5 of its slowest cases hadn't ended. No rate was checked for a precursor of Mo, Ru or Hf, on a native oxide, or for any precursor on a layer.", "The layer is one packing in a small periodic cell, on an ideal slab, and a missing molecule repeats in every cell. A real layer has a range of gaps, and boundaries and dirt, and can spread aside to make room. A co-reactant can also change it, as by hydrolysing a silane's remaining ligands. So these numbers don't say whether a real film grows. No barrier in a layer has been checked against a measurement.", "Forty cases on layers were searched again, from another seed and with twice the effort. In r²SCAN+rVV10, 76 bound states moved by 0.06 eV on average (5% of the binding), and three were lower by 0.2 to 0.9 eV. 126 reactions' tops moved by 0.15 eV (13% of their mean distance from the gas's level): 12 were lower by 0.2 to 1.3 eV, and 14 higher by 0.2 to 1.0. So the fastest rate at 250 °C moved over a hundredfold on 17 of 75 faces. Both searches share their potentials and their rules for sites, and can miss the same path.", "Outside the rates, energies are electronic ones, extrapolated to no smearing, with no zero-point, thermal or entropy terms and no spin–orbit coupling. They hold for this slab and coverage, and the slab's size wasn't varied for this case.", "These are calculated steps on ideal slabs, and no forecast of whether or where a film grows, even where the methods agree. A rule that we built on such steps called 22 of 50 published cases of selective deposition rightly (44%), where always saying “no selectivity” gets 25."], "on_the_full_layer": {"the_layer_alone": {"room_above_the_roomiest_site_Å": 2.7, "work_function_eV": 2.79, "dipole_e_Å": 2.05}, "binding": {"value": {"quantity": "adsorption energy of the whole precursor, which is negative where it binds", "eV": {"r²SCAN+rVV10": -0.79, "optB88-vdW": -0.97, "rev-vdW-DF2": -0.66}, "agreement": "The slab's 3 methods with dispersion agree on the sign, and span 0.31 eV, or 39% of r²SCAN+rVV10's value."}, "held_by": "no bond or hydrogen bond, going by distances", "shortest_distances_Å": {"its H to an inhibitor's H": 2.22}, "height_of_its_Hf_above_the_undisturbed_layer's_highest_heavy_atom_Å": 2.2, "bader_charge_of_the_bound_molecule_e": 0.01}, "reactions": [{"sort": "scission of one of its C–H bonds", "equation": "HfCp(NMe₂)₃ → C₁₁H₂₂HfN₃* + H*, by C–H scission", "outcome": "DFT converged a saddle.", "doubts": ["Some of these results are doubtful; see the notes after them."], "values": [{"quantity": "energy of the saddle, from the layer and the gas apart", "eV": {"r²SCAN+rVV10": 0.96, "optB88-vdW": 0.92, "rev-vdW-DF2": 1.24}, "agreement": "The slab's 3 methods with dispersion agree on the sign, and span 0.32 eV, or 33% of r²SCAN+rVV10's value."}, {"quantity": "barrier, from the bound precursor to the saddle", "eV": {"r²SCAN+rVV10": 1.75, "optB88-vdW": 1.9, "rev-vdW-DF2": 1.89}, "agreement": "The slab's 3 methods with dispersion span 0.15 eV, or 9% of r²SCAN+rVV10's value."}, {"quantity": "that top less the same reaction's on the clean face, each from its own reactants apart, in its own cell and at its own best site, which needn't be the same one", "eV": {"r²SCAN+rVV10": 4.01, "optB88-vdW": 3.1, "rev-vdW-DF2": 3.57}, "agreement": "The slab's 3 methods with dispersion agree on the sign, and span 0.91 eV, or 23% of r²SCAN+rVV10's value."}, {"quantity": "reaction energy with all the products on the surface, from the layer and the gas apart", "eV": {"r²SCAN+rVV10": 0.3, "optB88-vdW": 0.51, "rev-vdW-DF2": 0.73}, "agreement": "The slab's 3 methods with dispersion agree on the sign, and span 0.43 eV, or 143% of r²SCAN+rVV10's value."}], "states": [{"state": "the reaction's top", "energy_eV": 0.96, "lengths_Å": {"C187–H190": 1.66, "H190–Ru84": 1.66, "C187–Ru84": 2.41}, "height_of_its_Hf_above_the_undisturbed_layer's_highest_heavy_atom_Å": 0.1, "bonded_neighbours_Å": {"Ru84": "H190 1.66, C187 2.41, 9 Ru at 2.68 to 2.74", "C187": "H192 1.09, H191 1.10, N188 1.42, Ru84 2.41", "H190": "Ru84 1.66"}, "bader_charges_e": {"Ru84": 0.04, "C187": 0.27, "H190": -0.06}, "work_function_eV": 2.76, "dipole_e_Å": 2.07}, {"state": "the products on the surface", "energy_eV": 0.3, "lengths_Å": {"C187–H190": 2.77, "H190–Ru84": 1.86, "C187–Ru84": 2.18}, "height_of_its_Hf_above_the_undisturbed_layer's_highest_heavy_atom_Å": -0.3, "bonded_neighbours_Å": {"Ru84": "H190 1.86, C187 2.18, 9 Ru at 2.61 to 2.78", "C187": "H192 1.09, H191 1.19, N188 1.44, Ru84 2.18", "H190": "Ru84 1.86, Ru85 1.89, Ru80 1.93"}, "bader_charges_e": {"Ru84": 0.16, "C187": 0.18, "H190": -0.29}, "work_function_eV": 2.74, "dipole_e_Å": 2.08}], "positions_Å": {"the reaction's top": "Ru84 2.69 3.11 12.46; Hf176 2.69 3.53 17.86; C177 1.62 4.74 19.80; C178 3.02 4.95 19.91; C179 3.43 5.73 18.80; C180 2.29 6.01 18.02; C181 1.17 5.39 18.63; H182 1.02 4.16 20.48; H183 3.66 4.55 20.68; H184 4.44 6.04 18.60; H185 2.28 6.58 17.10; H186 0.16 5.38 18.25; C187 2.90 2.74 14.83; N188 3.19 3.71 15.82; C189 4.08 4.76 15.40; H190 1.70 3.22 13.79; H191 3.78 2.19 14.48; H192 2.15 2.03 15.18; H193 4.19 5.52 16.18; H194 5.07 4.42 15.12; H195 3.66 5.30 14.50; C196 1.48 0.97 17.49; N197 1.15 2.25 18.09; C198 -0.17 2.22 18.68; H199 2.52 0.95 17.16; H200 1.36 0.15 18.22; H201 0.85 0.73 16.63; H202 -0.48 3.21 19.00; H203 -0.91 1.87 17.95; H204 -0.20 1.53 19.53; C205 4.09 1.55 19.79; N206 4.25 2.43 18.65; C207 5.58 3.00 18.63; H208 4.82 0.72 19.77; H209 4.23 2.07 20.75; H210 3.09 1.11 19.80; H211 5.70 3.68 17.78; H212 6.35 2.22 18.51; H213 5.81 3.56 19.55"}, "notes_on_the_results": {"doubts": ["Its saddle wasn't followed down to the reactants and the products.", "The search moved inhibitors by up to 2.4 Å across the face, and the energies include that. No barrier to those moves was calculated, so the layer may block more than this shows."]}}, {"sort": "scission of its Hf–NMe₂ bond", "equation": "HfCp(NMe₂)₃ → Hf(C₅H₅)(NMe₂)₂* + NMe₂*", "outcome": "DFT converged a saddle, which in the learned potential leads from the whole precursor to the products.", "doubts": ["Some of these results are doubtful; see the notes after them."], "values": [{"quantity": "energy of the saddle, from the layer and the gas apart", "eV": {"r²SCAN+rVV10": 2.03, "optB88-vdW": 1.9, "rev-vdW-DF2": 2.28}, "agreement": "The slab's 3 methods with dispersion agree on the sign, and span 0.38 eV, or 19% of r²SCAN+rVV10's value."}, {"quantity": "barrier, from the bound precursor to the saddle", "eV": {"r²SCAN+rVV10": 2.82, "optB88-vdW": 2.87, "rev-vdW-DF2": 2.93}, "agreement": "The slab's 3 methods with dispersion span 0.11 eV, or 4% of r²SCAN+rVV10's value."}, {"quantity": "that top less the same reaction's on the clean face, each from its own reactants apart, in its own cell and at its own best site, which needn't be the same one", "eV": {"r²SCAN+rVV10": 4.52, "optB88-vdW": 3.6, "rev-vdW-DF2": 4.05}, "agreement": "The slab's 3 methods with dispersion agree on the sign, and span 0.92 eV, or 20% of r²SCAN+rVV10's value."}, {"quantity": "reaction energy with all the products on the surface, from the layer and the gas apart", "eV": {"r²SCAN+rVV10": 1.26, "optB88-vdW": 1.18, "rev-vdW-DF2": 1.52}, "agreement": "The slab's 3 methods with dispersion agree on the sign, and span 0.34 eV, or 27% of r²SCAN+rVV10's value."}], "states": [{"state": "the reaction's top", "energy_eV": 2.03, "lengths_Å": {"Hf176–N188": 3.09, "N188–Ru88": 2.22}, "height_of_its_Hf_above_the_undisturbed_layer's_highest_heavy_atom_Å": -0.1, "bonded_neighbours_Å": {"Ru88": "N188 2.22, 9 Ru at 2.66 to 2.73", "Hf176": "N206 2.03, N197 2.03, H190 2.17, H195 2.21, C180 2.46, C179 2.50, C181 2.51, C177 2.52, C178 2.53", "N188": "C187 1.42, C189 1.42, Ru88 2.22"}, "bader_charges_e": {"Ru88": 0.14, "Hf176": 2.26, "N188": -1.09}, "work_function_eV": 2.24, "dipole_e_Å": 2.52}, {"state": "the products on the surface", "energy_eV": 1.26, "lengths_Å": {"Hf176–N188": 5.07, "N188–Ru88": 2.12}, "height_of_its_Hf_above_the_undisturbed_layer's_highest_heavy_atom_Å": 1.3, "bonded_neighbours_Å": {"Ru88": "N188 2.12, 9 Ru at 2.57 to 2.72", "Hf176": "N197 2.04, N206 2.04, C180 2.46, C179 2.46, C181 2.48, C178 2.54, C177 2.54", "N188": "C189 1.45, C187 1.46, Ru88 2.12, Ru89 2.20"}, "bader_charges_e": {"Ru88": 0.15, "Hf176": 1.88, "N188": -1.06}, "moments_muB": {"cell": 0.98, "Ru88": 0.0, "Hf176": 0.74, "N188": 0.0}, "work_function_eV": 2.79, "dipole_e_Å": 2.04}], "notes_on_the_results": {"doubts": ["Its product has a HfC₉H₁₇N₂ with no bond to the face or the layer. Whether that would stay wasn't calculated.", "The search moved inhibitors by up to 2.7 Å across the face, and the energies include that. No barrier to those moves was calculated, so the layer may block more than this shows."]}}, {"sort": "an attack at the O that anchors the inhibitor, with a ligand going to the face's Ru", "equation": "[C₆H₁₅O₃Si]* + HfCp(NMe₂)₃ → NMe₂* + [C₆H₁₅O₃Si]Hf(C₅H₅)(NMe₂)₂*", "outcome": "DFT converged a saddle. On the way in between the inhibitors, the potential found no hump that lay above both its own top of the reaction and a level 1.1 eV under the gas.", "doubts": ["Some of these results are doubtful; see the notes after them."], "values": [{"quantity": "energy of the saddle, from the layer and the gas apart", "eV": {"r²SCAN+rVV10": 1.69, "optB88-vdW": 1.68, "rev-vdW-DF2": 1.99}, "agreement": "The slab's 3 methods with dispersion agree on the sign, and span 0.31 eV, or 18% of r²SCAN+rVV10's value."}, {"quantity": "barrier, from the bound precursor to the saddle", "eV": {"r²SCAN+rVV10": 2.48, "optB88-vdW": 2.66, "rev-vdW-DF2": 2.65}, "agreement": "The slab's 3 methods with dispersion span 0.18 eV, or 7% of r²SCAN+rVV10's value."}, {"quantity": "reaction energy with all the products on the surface, from the layer and the gas apart", "eV": {"r²SCAN+rVV10": 0.46, "optB88-vdW": 0.42, "rev-vdW-DF2": 0.75}, "agreement": "The slab's 3 methods with dispersion agree on the sign, and span 0.33 eV, or 72% of r²SCAN+rVV10's value."}], "states": [{"state": "the reaction's top", "energy_eV": 1.69, "lengths_Å": {"Hf176–O147": 2.33, "Hf176–N188": 3.2, "N188–Ru84": 2.18}, "height_of_its_Hf_above_the_undisturbed_layer's_highest_heavy_atom_Å": -0.2, "bonded_neighbours_Å": {"Ru84": "N188 2.18, 9 Ru at 2.66 to 2.76", "O147": "C146 1.45, Si126 1.71, Hf176 2.33", "Hf176": "N197 2.02, N206 2.10, H194 2.19, O147 2.33, C180 2.46, C181 2.48, C179 2.53, C177 2.53, C178 2.59", "N188": "C189 1.43, C187 1.44, Ru84 2.18"}, "bader_charges_e": {"Ru84": 0.16, "O147": -1.41, "Hf176": 2.35, "N188": -1.08}, "work_function_eV": 2.43, "dipole_e_Å": 2.36}, {"state": "the products on the surface", "energy_eV": 0.46, "lengths_Å": {"Hf176–O147": 2.23, "Hf176–N188": 5.81, "N188–Ru84": 2.11}, "height_of_its_Hf_above_the_undisturbed_layer's_highest_heavy_atom_Å": 0.8, "bonded_neighbours_Å": {"Ru84": "N188 2.11, 9 Ru at 2.58 to 2.73", "O147": "C146 1.44, Si126 1.70, Hf176 2.23", "Hf176": "N206 2.05, N197 2.05, O147 2.23, O137 2.27, C180 2.48, C181 2.49, C179 2.54, C177 2.56, C178 2.60", "N188": "C187 1.45, C189 1.46, Ru84 2.11, Ru83 2.21"}, "bader_charges_e": {"Ru84": 0.14, "O147": -1.42, "Hf176": 2.42, "N188": -1.06}, "work_function_eV": 2.0, "dipole_e_Å": 2.74}], "notes_on_the_results": {"doubts": ["Its saddle wasn't followed down to the reactants and the products."]}}], "rates": {"celsius": [150, 250, 350], "gas_pressure_Pa": 10, "log10_collisions_with_a_site_per_second": [4.1, 4.1, 4.0], "the_whole_molecule": {"vibrations": "estimated", "entropy_of_adsorption_J_per_mol_K_at_250_C_and_1_bar": -215, "desorption": {"log10_prefactor_per_second_at_250_C": 19.1, "arrhenius_activation_energy_eV_at_250_C": {"r²SCAN+rVV10": 0.67, "optB88-vdW": 0.86}, "log10_rate_constant_per_second": {"r²SCAN+rVV10": [11.0, 12.6, "at once"], "rev-vdW-DF2": [12.6, "at once", "at once"], "optB88-vdW": [8.8, 10.8, 12.1], "spread": [3.8, null, null]}}, "log10_share_of_sites_taken_if_it_did_not_react": {"r²SCAN+rVV10": [-6.9, -8.5, -9.6], "rev-vdW-DF2": [-8.5, -9.8, -10.6], "optB88-vdW": [-4.7, -6.7, -8.1], "spread": [3.8, 3.1, 2.5]}}, "reactions": [{"equation": "HfCp(NMe₂)₃ → C₁₁H₂₂HfN₃* + H*, by C–H scission", "note": "By r²SCAN+rVV10 at 150 °C its H could return within a second, so its rate holds only if that H is carried off.", "vibrations": "estimated", "over_its_transition_state_from_the_bound_molecule": {"log10_prefactor_per_second_at_250_C": 10.9, "arrhenius_activation_energy_eV_at_250_C": {"r²SCAN+rVV10": 1.54, "rev-vdW-DF2": 1.69, "optB88-vdW": 1.69}, "log10_rate_constant_per_second": {"r²SCAN+rVV10": [-7.4, -3.9, -1.5], "rev-vdW-DF2": [-9.1, -5.3, -2.7], "optB88-vdW": [-9.2, -5.3, -2.7], "spread": [1.8, 1.4, 1.2]}}, "log10_reverse_rate_constant_per_second": {"r²SCAN+rVV10": [5.6, 7.2, 8.3], "rev-vdW-DF2": [7.5, 8.7, 9.5], "optB88-vdW": [8.5, 9.5, 10.2], "spread": [2.9, 2.3, 1.9]}, "log10_chance_that_a_colliding_molecule_reacts_before_it_leaves": {"r²SCAN+rVV10": [-18.4, -16.5, -15.2], "rev-vdW-DF2": [-21.7, -19.2, -17.4], "optB88-vdW": [-18.0, -16.2, -14.9], "spread": [3.7, 3.0, 2.5]}, "log10_rate_per_site_per_second_if_it_were_the_only_reaction": {"r²SCAN+rVV10": [-14.3, -12.4, -11.1], "rev-vdW-DF2": [-17.6, -15.1, -13.3], "optB88-vdW": [-13.9, -12.1, -10.8], "spread": [3.7, 3.0, 2.5]}}, {"equation": "HfCp(NMe₂)₃ → Hf(C₅H₅)(NMe₂)₂* + NMe₂*", "note": "By r²SCAN+rVV10 at 150 °C its product mostly falls back, so its rate rests on the assumed further step, and would be higher if that is quicker.", "vibrations": "estimated", "over_its_transition_state_from_the_bound_molecule": {"log10_prefactor_per_second_at_250_C": 10.3, "log10_rate_constant_per_second": {"r²SCAN+rVV10": [-21.9, -15.8, -11.6], "rev-vdW-DF2": [-23.3, -16.9, -12.5], "optB88-vdW": [-22.6, -16.3, -12.0], "spread": [1.4, 1.1, 0.9]}}, "log10_rate_per_site_per_second_if_it_were_the_only_reaction": {"r²SCAN+rVV10": [-30.2, -27.5, -25.7], "rev-vdW-DF2": [-33.3, -30.0, -27.8], "optB88-vdW": [-29.3, -26.8, -25.1], "spread": [4.0, 3.2, 2.7]}}, {"equation": "[C₆H₁₅O₃Si]* + HfCp(NMe₂)₃ → NMe₂* + [C₆H₁₅O₃Si]Hf(C₅H₅)(NMe₂)₂*, where the inhibitor's group is in square brackets", "note": "By r²SCAN+rVV10 at 250 °C its product mostly falls back, so its rate rests on the assumed further step, and would be higher if that is quicker.", "vibrations": "estimated", "over_its_transition_state_from_the_bound_molecule": {"log10_prefactor_per_second_at_250_C": 9.7, "log10_rate_constant_per_second": {"r²SCAN+rVV10": [-18.4, -13.1, -9.4], "rev-vdW-DF2": [-20.5, -14.7, -10.8], "optB88-vdW": [-20.6, -14.8, -10.9], "spread": [2.2, 1.7, 1.5]}}, "log10_rate_per_site_per_second_if_it_were_the_only_reaction": {"r²SCAN+rVV10": [-25.4, -22.2, -21.5], "rev-vdW-DF2": [-29.0, -25.0, -23.8], "optB88-vdW": [-25.3, -21.9, -21.2], "spread": [3.7, 3.1, 2.6]}}]}}, "on_the_layer_with_one_molecule_missing": {"the_layer_alone": {"room_above_the_roomiest_site_Å": 4.0, "work_function_eV": 3.21, "dipole_e_Å": 1.7}, "binding": {"value": {"quantity": "adsorption energy of the whole precursor, which is negative where it binds", "eV": {"r²SCAN+rVV10": -2.0, "optB88-vdW": -1.78, "rev-vdW-DF2": -1.7}, "agreement": "The slab's 3 methods with dispersion agree on the sign, and span 0.30 eV, or 15% of r²SCAN+rVV10's value."}, "held_by": "bonding of its C to the face's Ru", "shortest_distances_Å": {"its C to the face's Ru": 2.17}, "height_of_its_Hf_above_the_undisturbed_layer's_highest_heavy_atom_Å": -1.0, "bader_charge_of_the_bound_molecule_e": -0.41}, "reactions": [{"sort": "scission of one of its C–H bonds", "equation": "HfCp(NMe₂)₃ → C₁₁H₂₂HfN₃* + H*, by C–H scission", "outcome": "DFT converged a saddle, which in the learned potential leads from the whole precursor to the products. On the way in between the inhibitors, the potential found no hump that lay above both its own top of the reaction and a level 1.1 eV under the gas.", "values": [{"quantity": "energy of the saddle, from the layer and the gas apart", "eV": {"r²SCAN+rVV10": -1.36, "optB88-vdW": -1.19, "rev-vdW-DF2": -1.02}, "agreement": "The slab's 3 methods with dispersion agree on the sign, and span 0.34 eV, or 25% of r²SCAN+rVV10's value."}, {"quantity": "barrier, from the bound precursor to the saddle", "eV": {"r²SCAN+rVV10": 0.65, "optB88-vdW": 0.59, "rev-vdW-DF2": 0.69}, "agreement": "The slab's 3 methods with dispersion span 0.10 eV, or 15% of r²SCAN+rVV10's value."}, {"quantity": "that top less the same reaction's on the clean face, each from its own reactants apart, in its own cell and at its own best site, which needn't be the same one", "eV": {"r²SCAN+rVV10": 1.69, "optB88-vdW": 0.98, "rev-vdW-DF2": 1.31}, "agreement": "The slab's 3 methods with dispersion agree on the sign, and span 0.71 eV, or 42% of r²SCAN+rVV10's value."}, {"quantity": "reaction energy with all the products on the surface, from the layer and the gas apart", "eV": {"r²SCAN+rVV10": -2.19, "optB88-vdW": -1.94, "rev-vdW-DF2": -1.77}, "agreement": "The slab's 3 methods with dispersion agree on the sign, and span 0.42 eV, or 19% of r²SCAN+rVV10's value."}], "states": [{"state": "the reaction's top", "energy_eV": -1.36, "lengths_Å": {"C152–H157": 1.48, "H157–Ru96": 1.69, "C152–Ru96": 2.08}, "height_of_its_Hf_above_the_undisturbed_layer's_highest_heavy_atom_Å": -0.9, "bonded_neighbours_Å": {"Ru96": "H157 1.69, C152 2.08, 9 Ru at 2.67 to 2.76", "C152": "C156 1.47, C153 1.48, Ru96 2.08, Ru91 2.40, Ru92 2.47, Hf151 2.70", "H157": "Ru96 1.69"}, "bader_charges_e": {"Ru96": 0.05, "C152": -0.31, "H157": -0.04}, "work_function_eV": 2.94, "dipole_e_Å": 1.93}, {"state": "the products on the surface", "energy_eV": -2.19, "lengths_Å": {"C152–H157": 3.0, "H157–Ru96": 1.84, "C152–Ru96": 2.08}, "height_of_its_Hf_above_the_undisturbed_layer's_highest_heavy_atom_Å": -1.0, "bonded_neighbours_Å": {"Ru96": "H157 1.84, C152 2.08, 9 Ru at 2.70 to 2.75", "C152": "C156 1.47, C153 1.48, Ru96 2.08, Ru91 2.37, Ru92 2.44, Hf151 2.61", "H157": "Ru96 1.84, Ru76 1.91, Ru80 1.94"}, "bader_charges_e": {"Ru96": 0.19, "C152": -0.39, "H157": -0.29}, "work_function_eV": 3.06, "dipole_e_Å": 1.82}], "positions_Å": {"the reaction's top": "Ru91 8.10 7.78 12.31; Ru92 5.38 7.78 12.34; Ru96 6.74 10.16 12.48; Hf151 7.07 8.91 16.74; C152 6.83 8.81 14.06; C153 8.02 8.09 14.54; C154 7.58 6.92 15.27; C155 6.19 6.94 15.34; C156 5.69 8.09 14.65; H157 6.78 10.29 14.16; H158 9.02 8.51 14.60; H159 8.23 6.16 15.66; H160 5.57 6.18 15.82; H161 4.69 8.49 14.74; C162 9.55 9.83 18.42; N163 8.85 9.82 17.15; C164 9.54 10.64 16.17; H165 10.59 9.48 18.30; H166 9.60 10.84 18.84; H167 9.05 9.18 19.14; H168 8.97 10.73 15.24; H169 9.70 11.66 16.55; H170 10.53 10.22 15.91; C171 5.70 8.10 19.45; N172 6.72 7.87 18.44; C173 7.44 6.64 18.71; H174 5.19 9.04 19.26; H175 4.95 7.29 19.46; H176 6.14 8.14 20.46; H177 6.79 5.75 18.67; H178 8.25 6.50 17.99; H179 7.90 6.67 19.71; C180 4.34 10.24 16.79; N181 5.76 10.43 17.02; C182 6.07 11.79 17.40; H183 4.02 10.64 15.81; H184 4.08 9.18 16.82; H185 3.74 10.74 17.56; H186 7.14 11.89 17.60; H187 5.52 12.08 18.31; H188 5.80 12.51 16.62"}}], "not_searched": ["No further reaction was searched, since in the learned potential the precursor reacts freely with the face itself."], "rates": {"celsius": [150, 250, 350], "gas_pressure_Pa": 10, "log10_collisions_with_a_site_per_second": [4.1, 4.1, 4.0], "the_whole_molecule": {"vibrations": "estimated", "entropy_of_adsorption_J_per_mol_K_at_250_C_and_1_bar": -245, "desorption": {"log10_prefactor_per_second_at_250_C": 20.7, "arrhenius_activation_energy_eV_at_250_C": {"r²SCAN+rVV10": 2.04, "rev-vdW-DF2": 1.74, "optB88-vdW": 1.82}, "log10_rate_constant_per_second": {"r²SCAN+rVV10": [-3.7, 1.0, 4.1], "rev-vdW-DF2": [-0.1, 3.9, 6.6], "optB88-vdW": [-1.0, 3.2, 5.9], "spread": [3.6, 2.9, 2.5]}}, "log10_share_of_sites_taken_if_it_did_not_react": {"r²SCAN+rVV10": [0.0, 0.0, -0.4], "rev-vdW-DF2": [0.0, -0.2, -2.5], "optB88-vdW": [0.0, 0.0, -1.9], "spread": [0.0, 0.2, 2.1]}}, "reactions": [{"equation": "HfCp(NMe₂)₃ → C₁₁H₂₂HfN₃* + H*, by C–H scission", "note": "By r²SCAN+rVV10 at 250 °C its H could return within a second, so its rate holds only if that H is carried off.", "vibrations": "estimated", "over_its_transition_state_from_the_bound_molecule": {"log10_prefactor_per_second_at_250_C": 14.0, "arrhenius_activation_energy_eV_at_250_C": {"r²SCAN+rVV10": 0.59, "rev-vdW-DF2": 0.63, "optB88-vdW": 0.54}, "log10_rate_constant_per_second": {"r²SCAN+rVV10": [6.9, 8.2, 9.2], "rev-vdW-DF2": [6.4, 7.8, 8.8], "optB88-vdW": [7.6, 8.8, 9.6], "spread": [1.2, 1.0, 0.8]}}, "log10_reverse_rate_constant_per_second": {"r²SCAN+rVV10": [3.0, 5.0, 6.3], "rev-vdW-DF2": [3.9, 5.7, 6.9], "optB88-vdW": [4.0, 5.8, 7.0], "spread": [1.0, 0.8, 0.7]}, "log10_chance_that_a_colliding_molecule_reacts_before_it_leaves": {"r²SCAN+rVV10": [0.0, 0.0, 0.0], "rev-vdW-DF2": [0.0, 0.0, 0.0], "optB88-vdW": [0.0, 0.0, 0.0], "spread": [0.0, 0.0, 0.0]}, "log10_rate_per_site_per_second": {"r²SCAN+rVV10": [4.1, 4.1, 4.0], "rev-vdW-DF2": [4.1, 4.1, 4.0], "optB88-vdW": [4.1, 4.1, 4.0], "spread": [0.0, 0.0, 0.0]}}]}}, "run_times": ["annealing of the layer with the learned potential PET-MAD and D3(BJ), 2 runs (150 to 175 atoms): 318 to 450 s each on 16 vCPUs (AMD EPYC, Intel Xeon).", "search for the precursor's poses on the layer with the learned potential PET-MAD and D3(BJ), 2 runs (188 to 213 atoms): 1,044 to 1,086 s each on 16 vCPUs (AMD EPYC).", "search for the precursor's reaction in the layer with the learned potential PET-MAD and D3(BJ), 4 runs (188 to 213 atoms): 2,860 to 4,305 s each on 16 vCPUs (AMD EPYC, Intel Xeon).", "r²SCAN+rVV10 relaxation of a molecule in the DFT code, with the learned potential PET-MAD choosing the steps (38 atoms): 79 s on 16 vCPUs (AMD EPYC).", "r²SCAN+rVV10 single point of a molecule in the DFT code, with a search for lower electronic states (38 atoms): 49 s on 16 vCPUs (AMD EPYC).", "r²SCAN+rVV10 relaxation, with the learned potential PET-MAD choosing the steps, 19 runs (150 to 213 atoms): 123 to 3,943 s each on 16 vCPUs (AMD EPYC, Intel Xeon).", "anneals by molecular dynamics, and relaxations with a learned potential, and not DFT, 10 runs (188 to 213 atoms): 74 to 229 s each on one shared H100.", "a run of the DFT code that needed more memory, 5 runs (150 to 213 atoms): 764 to 2,742 s each on 16 vCPUs (AMD EPYC, Intel Xeon).", "r²SCAN+rVV10 single point, with a search for lower electronic states, 5 runs (213 atoms): 792 to 3,965 s each on 32 vCPUs (AMD EPYC, Intel Xeon).", "r²SCAN+rVV10 single point, with a search for lower electronic states, 8 runs (150 to 213 atoms): 1,749 to 5,658 s each on 16 vCPUs (AMD EPYC, Intel Xeon).", "r²SCAN+rVV10 search for a saddle in the DFT code, with the learned potential PET-MAD choosing the steps, 8 runs (188 to 213 atoms): 465 to 5,190 s each on 16 vCPUs (AMD EPYC, Intel Xeon).", "r²SCAN+rVV10 relaxation, with the learned potential PET-MAD choosing the steps (213 atoms): 1,535 s on 32 vCPUs (AMD EPYC).", "rev-vdW-DF2 single point, with a search for lower electronic states, 11 runs (150 to 213 atoms): 1,082 to 4,641 s each on 16 vCPUs (AMD EPYC, Intel Xeon).", "optB88-vdW single point, with a search for lower electronic states, 10 runs (175 to 213 atoms): 828 to 3,090 s each on 16 vCPUs (AMD EPYC, Intel Xeon).", "rev-vdW-DF2 single point of a molecule in the DFT code, with a search for lower electronic states (38 atoms): 27 s on 16 vCPUs (AMD EPYC).", "optB88-vdW single point of a molecule in the DFT code, with a search for lower electronic states (38 atoms): 33 s on 16 vCPUs (AMD EPYC).", "rev-vdW-DF2 single point, with a search for lower electronic states (213 atoms): 1,131 s on 32 vCPUs (Intel Xeon).", "optB88-vdW single point, with a search for lower electronic states, 2 runs (150 to 213 atoms): 468 to 570 s each on 32 vCPUs (AMD EPYC)."]}